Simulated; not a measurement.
{"formula": "C18H8B2N4O4", "space_group": "P-1", "property": "spin–orbit splittings at the band edges", "method": {"name": "r²SCAN with spin–orbit coupling", "program": "dft", "known_error": "In our tests on 11 semiconductors with no atom heavier than tellurium, r²SCAN's split-off energies were typically 5% under the measured ones (in Carrier and Wei, arXiv:cond-mat/0403409), while its gaps are usually too narrow, and its spin splittings have had only one test against measurement (Sakano et al., arXiv:1205.3005)."}, "notes": ["The bands, and so the gap, were made self-consistent with spin–orbit coupling, with no atom moved.", "The crystal has an inversion, which with time reversal keeps every level twofold, so no band's spins are split.", "Coordinates of k are in the reciprocal axes of the conventional cell."], "caution": "The crystal's structure or ground state is in some doubt; see the notes after the results.", "values": {"r²SCAN_gap_without_the_coupling_eV": 0.54, "r²SCAN_gap_with_the_coupling_eV": 0.54, "valence_top_at": "zone-boundary point k = (0, 0, 0.5)", "conduction_bottom_at": "near k = (0.49, −0.5, 0.01)", "valence_spin_splitting_meV": 0, "valence_spin_splitting_coefficient_α_eV_Å": 0, "conduction_spin_splitting_meV": 0, "conduction_spin_splitting_coefficient_α_eV_Å": 0}, "structure": {"cell": {"a": 5.755, "b": 5.941, "c": 12.451, "alpha": 100.1, "beta": 95.9, "gamma": 107.95}, "sites": [["C", "2i", 0.0434, 0.2751, 0.0818], ["C", "2i", 0.068, 0.6036, 0.985], ["C", "2i", 0.1336, 0.3905, 0.7473], ["C", "2i", 0.1292, 0.6951, 0.6497], ["C", "2i", 0.1246, 0.4181, 0.3867], ["C", "2i", 0.1216, 0.7234, 0.2895], ["C", "2i", 0.2652, 0.604, 0.7172], ["C", "2i", 0.257, 0.6292, 0.3579], ["C", "2i", 0.3246, 0.7105, 0.027], ["H", "2i", 0.232, 0.3072, 0.798], ["H", "2i", 0.2153, 0.8896, 0.2646], ["H", "2i", 0.4628, 0.6911, 0.7445], ["H", "2i", 0.4529, 0.7179, 0.3882], ["B", "2i", -0.0007, 0.1007, 0.4607], ["O", "2i", 0.2095, 0.8945, 0.6049], ["O", "2i", 0.2075, 0.2913, 0.4547], ["N", "2i", 0.1323, 0.1695, 0.1332], ["N", "2i", 0.467, 0.2044, 0.9365]], "relaxed_in": "r²SCAN+rVV10", "starting_structure": "a measured one from the Crystallography Open Database"}, "ground_state": {"method": "r²SCAN+rVV10", "program": "dft", "energy_above_hull_meV_per_atom": 457, "magnetic_order": "none"}, "notes_on_the_results": {"notes": ["Without the coupling, neither edge is a threefold level that lies clear of the other bands, so no split-off energy is given.", "The remaining notes are on the crystal's structure and ground state.", "Its volume ends 6% smaller than in the measured structure from which it began. The calculation leaves out thermal and zero-point expansion.", "In our tests on crystals of molecules, so narrow a gap in r²SCAN+rVV10 was typically 25 to 40% narrower than HSE06's, which may itself be too narrow."]}, "run_times": {"this_property": ["r²SCAN single point, 2 runs (36 atoms): 5 s (30 k-points) and 14 s (120 k-points) on 16 vCPUs (AMD EPYC).", "r²SCAN single point with band energies, 2 runs (36 atoms, 72 k-points): 15 s (bands at 66 k-points) and 27 s (bands at 193 k-points) on 16 vCPUs.", "r²SCAN+SOC single point with band energies (36 atoms, 40 k-points, with a search for the band edges over many further k-points): 34 s on 16 vCPUs (Intel Xeon).", "Together these used 25 vCPU-minutes."]}}